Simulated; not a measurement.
{"formula": "C5H6AgNO3", "space_group": "P2_1", "property": "refractive index and optical absorption", "method": {"name": "r²SCAN+rVV10 by independent particles, moved to HSE06's gap, without excitons, local fields, phonons or spin–orbit coupling", "program": "dft", "known_error": "In our tests on 54 crystals with direct gaps over 1.2 eV, it missed the refractive index measured below the gap by 3% on average, while Abbe numbers were about a quarter too high, and absorption near the edge was often only half the measured."}, "notes": ["Local fields, which are strong in a molecule or a molecular ion, would lower the index most along its bonds, and can halve the birefringence, though they hardly changed a carbonate's.", "Coordinates of k are in the reciprocal axes of the conventional cell.", "The remaining notes are on the crystal's structure and ground state.", "r²SCAN+rVV10 puts Cu's and Ag's filled d levels too high, so such a compound's gap is typically 0.6 to 1.1 eV too narrow, and can close."], "caution": "The crystal's structure or ground state is in some doubt; see the notes after the results.", "structure": {"cell": {"a": 4.916, "b": 13.212, "c": 9.231, "beta": 91.14}, "sites": [["Ag", "2a", 0.0197, 0, 0.2764], ["Ag", "2a", 0.4346, 0.5492, 0.895], ["C", "2a", 0.0064, 0.21, 0.1273], ["C", "2a", 0.0596, 0.9734, 0.8824], ["C", "2a", 0.1389, 0.3125, 0.1004], ["C", "2a", 0.1603, 0.4725, 0.2336], ["C", "2a", 0.257, 0.3624, 0.2399], ["C", "2a", 0.3211, 0.7613, 0.4638], ["C", "2a", 0.4067, 0.1095, 0.5377], ["C", "2a", 0.375, 0.6629, 0.5458], ["C", "2a", 0.4406, 0.7422, 0.3116], ["C", "2a", 0.4205, 0.3383, 0.7399], ["O", "2a", 0.1446, 0.1513, 0.2073], ["O", "2a", 0.1829, 0.355, 0.696], ["O", "2a", 0.2186, 0.045, 0.908], ["O", "2a", 0.2219, 0.6932, 0.9311], ["O", "2a", 0.2857, 0.0309, 0.5021], ["O", "2a", 0.4358, 0.8966, 0.1805], ["N", "2a", 0.0547, 0.8862, 0.9549], ["N", "2a", 0.3713, 0.1594, 0.6631], ["H", "2a", 0.0791, 0.5001, 0.3355], ["H", "2a", 0.1859, 0.8713, 0.0395], ["H", "2a", 0.1072, 0.7811, 0.4536], ["H", "2a", 0.3208, 0.5243, 0.1997], ["H", "2a", 0.3008, 0.299, 0.0225], ["H", "2a", 0.1961, 0.613, 0.5438], ["H", "2a", 0.2728, 0.126, 0.7473], ["H", "2a", 0.1769, 0.3241, 0.3348], ["H", "2a", 0.2814, 0.7213, 0.2323], ["H", "2a", 0.429, 0.8244, 0.515], ["H", "2a", 0.4777, 0.3554, 0.2448], ["H", "2a", 0.4391, 0.673, 0.6587]], "relaxed_in": "r²SCAN+rVV10", "starting_structure": "a measured one from the Crystallography Open Database"}, "values": {"refractive_index_at_long_wavelengths": 1.71, "electronic_permittivity": 2.92, "refractive_index_at_589_nm": 1.73, "refractive_index_at_589_nm_by_polarisation": {"at 35° from c": 1.66, "along b": 1.77, "at 36° from a": 1.77}, "birefringence_at_long_wavelengths": 0.103, "birefringence_at_589_nm": 0.11, "abbe_number": 42, "onset_of_direct_absorption_at_1_per_μm_eV": 4.94, "onset_above_band_gap_eV": 0.07, "onset_of_direct_absorption_at_10_per_μm_eV": 5.87, "direct_absorption_at_589_nm_per_μm": 0, "efficiency_of_an_ideal_solar_cell_0.5_μm_thick_by_direct_absorption_percent": 0.0}, "ground_state": {"method": "r²SCAN+rVV10", "program": "dft", "energy_above_hull_meV_per_atom": 190, "magnetic_order": "none"}, "notes_on_the_results": {"notes": ["Every transition is moved up by 1.30 eV, which makes the least direct gap 4.92 eV, as in HSE06. The band gap in HSE06 is 4.87 eV, and without phonons nothing is absorbed between the two.", "The transition across r²SCAN+rVV10's least direct gap, at a point near k = (0.03, 0.06, 0.11), is weak: its Kane energy 2|p|²/m is 0.08 eV, as a mean over polarisations. The first transition at that point whose mean Kane energy is 1 eV or more lies 2.07 eV higher.", "Some polarisation reaches 1 per μm at 4.92 eV, and at 5.64 eV all of them do, a spread of 0.71 eV. The first polarisation lies at 32° from a and the last at 34° from c, 87° apart. In between, the strongest absorption falls back to 2.0 per μm, at 5.58 eV.", "Up to 12 eV, the mean ε₂, smoothed by 0.1 eV, has peaks of 0.29 at 5.2 eV, 2.7 at 7.2 eV and 2.0 at 10.2 eV.", "The onsets share the error of HSE06's gap. In our tests on crystals other than halides to which it gave 4 to 6 eV, HSE06 missed 14 measured band gaps by 0.4 eV on average, nearly always too narrow, and 28 edges of absorption by as much, either way.", "The remaining notes are on the crystal's structure and ground state.", "Its volume ends 7% smaller than in the measured structure from which it began."]}, "run_times": {"this_property": ["HSE06 single point with band energies (64 atoms, 8 k-points, bands at 5 k-points): 68 s on 16 vCPUs (AMD EPYC).", "r²SCAN+rVV10 single point with independent-particle optics (64 atoms, 36 k-points, 18-point k-mesh for the optics, 285 bands, k·p interpolation between the k-points): 71 s on 16 vCPUs (AMD EPYC).", "r²SCAN+rVV10 single point with independent-particle optics (64 atoms, 36 k-points, 1 k-point for the optics, 95 empty bands): 52 s on 16 vCPUs (AMD EPYC).", "Together these used 51 vCPU-minutes."]}}